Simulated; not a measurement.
{"formula": "SrIn2P2", "space_group": "P6_3/mmc", "property": "point defect", "of": {"defect": "Sr vacancy"}, "method": {"name": "r²SCAN+rVV10 supercell at one k-point, searched from several starting structures in PBEsol, corrected for its size, and set against HSE06's band edges", "program": "VASP 6.6.1, with our DFT code for the band edges and the permittivity, and pydefect 0.10.1 for the correction", "known_error": "This sort of defect wasn't checked systematically, but donors' levels deeper than 0.1 eV were 0.4 eV from measured ones on average, and anion vacancies' 0.6 eV; formation energies were 0.5 eV off for Schottky and Frenkel pairs, nearly all in halides, and a like calculation of neutral oxygen vacancies was 0.8 eV off."}, "notes": ["Charges from +2 to −2 were calculated, in a supercell of 70 atoms whose images lie 10.9 Å apart. There, at one mean-value k-point, away from Γ, VASP relaxed 15 defect structures with PBEsol, and then, with r²SCAN+rVV10, the best at each charge that the defect held. A relaxation stops, often at its first step in the second functional, once it is predicted to gain under 4 meV more in the first or 8 meV in the second, and that gain is counted. One that runs out of steps may have up to 50 meV left. The size correction (after Kumagai and Oba) uses a static permittivity of 14.6 to 17.9 by axis.", "Two or more of the vacancy's holes can bond the anions around it in many ways, and the search began from few of those. In our tests on cations' vacancies a wider one lowered some states by over 1 eV, and changed the stable charges of 25 of 38, mostly by adding a positive one low in the gap. So at the charges that hold that many holes the energy may be too high, and a stable charge or a level may be missing or wrong. Whether a charge more positive than −1 is stable isn't known, since that turns on an energy that this method can't give."], "caution": "Some of these results are doubtful; see the notes after them.", "structure": {"cell": {"a": 4.105, "c": 17.855}, "sites": [["Sr", "2a", 0, 0, 0], ["In", "4f", "1/3", "2/3", 0.1722], ["P", "4f", "1/3", "2/3", 0.6087]], "relaxed_in": "r²SCAN+rVV10", "starting_structure": "a measured one from the Crystallography Open Database"}, "values": {"host_band_gap_eV": 1.02, "stable_charges": [-1, -2], "further_charges_may_be_stable": true, "transition_levels": [{"charges": "-1/-2", "above_valence_band_eV": null, "below_conduction_band_eV": null}], "formation_energy_with_fermi_level_at_valence_band_top_eV": {"-1": null, "-2": 1.5}, "formation_energy_with_fermi_level_in_mid_gap_eV": 0.48, "growth_for_these_energies": {"favours_the_defect": "most", "chemical_potentials_from_elements_at_0_K_eV": {"Sr": -2.5}, "in_equilibrium_with": ["solid InP from the Materials Project"]}, "opposite_growth": {"chemical_potentials_from_elements_at_0_K_eV": {"Sr": -1.68}, "in_equilibrium_with": ["solid SrIn₂ from the Materials Project", "solid Sr₃InP₃ from the Materials Project"], "adds_to_formation_energy_eV": 0.82}}, "ground_state": {"method": "r²SCAN+rVV10", "program": "our DFT code", "energy_above_hull_meV_per_atom": 0, "magnetic_order": "none"}, "notes_on_the_results": {"notes": ["Aligned by the mean electrostatic potential, HSE06's valence-band top lies 0.17 eV below r²SCAN+rVV10's, and its conduction-band bottom 0.07 eV above r²SCAN+rVV10's, whose gap is 0.78 eV with the supercell's settings. Unless it is said below, a deep level stays put while those edges move, so its depth changes by that edge's shift.", "The level (−1/−2) isn't settled: at a charge of −1, its hole might trap itself in so polar a crystal, and no distortion that would trap it was calculated. It isn't known whether the defect can turn positive.", "At a charge of −2, its 6 nearest P (at first 3.06 Å away) move by under 0.05 Å on average.", "These further numbers aren't settled. With a calculated band mass of 0.2 free-electron masses, a hydrogen-like model would bind the hole at a charge of −1 by roughly 0.044 eV.", "These numbers aren't settled, and are only for information. With the Fermi level at the valence-band top, the formation energy came out at 1.45 eV or less at a charge of 0 and 1.46 eV or less at −1. A bound isn't a run's energy, but that of the next charge with a weakly bound carrier added.", "With the Fermi level less than 0.27 eV below the conduction-band bottom its energy is below zero, so it would form until it had pushed the Fermi level back.", "The remaining notes are on the crystal's structure and ground state.", "Learned potentials relaxed some other structures of this formula and put them higher, and DFT didn't calculate them, so one may still be lower.", "At its size, the gap in r²SCAN+rVV10 is typically 20 to 40% too narrow, by our tests, and can be under half the real one."]}, "run_times": {"this_property": ["Our DFT code, r²SCAN single point, 2 runs (10 atoms): 7 s (72 k-points) and 9 s (243 k-points) on 4 vCPUs (AMD EPYC).", "Our DFT code, r²SCAN single point with band energies, 3 runs (10 atoms): from 9 s (128 k-points, bands at 13 k-points) to 19 s (128 k-points, bands at 66 k-points) on 4 vCPUs (AMD EPYC), summing to 38 s.", "Our DFT code, HSE06 single point with band energies (10 atoms, 98 k-points, bands at 1 k-point): 42 s on 16 vCPUs (AMD EPYC).", "Our DFT code, r²SCAN DFPT Γ-point phonons, permittivity and Born charges with their ground state (10 atoms, 128 k-points, further k-points of its own for the field's response): 60 s on 16 vCPUs (AMD EPYC).", "pydefect, finite-size charge corrections, 13 runs: 2 to 3 s each on 4 vCPUs (Intel Xeon), summing to 29 s.", "Its runs, timed or not, include those on the perfect crystal, and any on an element, but not those behind its hull of competing phases."]}}